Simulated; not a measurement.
{"formula": "LiGeSe2", "space_group": "P-1", "property": "point defect", "of": {"defect": "Cl on Se's site", "site": ["Se", "2i", 0.2605, 0.6643, 0.0712]}, "method": {"name": "DD-RSH-CAM supercell at one k-point, with the atoms held where r²SCAN left them after a search in PBEsol, and corrected for its size", "program": "VASP 6.6.1, with our DFT code for the band gap and the permittivities, and pydefect 0.10.1 for the correction", "known_error": "Seventeen donors' levels were 0.19 eV from measured ones on average, but the six deeper than 0.1 eV were 0.4 off and the worst 1.7."}, "notes": ["VASP then ran DD-RSH-CAM on four of the defect's structures and on the perfect cell, with the atoms held. Those are the states that were stable in r²SCAN or might become so, and the hybrid hasn't tested any other charge. The valence-band top is the perfect cell's highest level, moved by r²SCAN's step from its k-point to the true top, and the gap of 2.6 eV is DD-RSH-CAM's by our DFT code. DD-RSH-CAM's share of exact exchange falls from 100% at short range to 17% at long range, which is the inverse of the crystal's electronic permittivity, and is half way between at 0.4 Å.", "Only the nearest neighbours are listed, so longer bonds may be left out.", "The remaining notes are on the crystal's structure and ground state.", "The gap in r²SCAN is typically 20 to 30% too narrow, by our tests."], "structure": {"cell": {"a": 6.873, "b": 8.739, "c": 10.722, "alpha": 74.21, "beta": 76.09, "gamma": 68.93}, "sites": [["Li", "1a", 0, 0, 0], ["Li", "1f", 0.5, 0, 0.5], ["Li", "2i", 0.0093, 0.3525, 0.6913], ["Li", "2i", 0.4697, 0.3136, 0.176], ["Ge", "2i", 0.0405, 0.0275, 0.2948], ["Ge", "2i", 0.0521, 0.742, 0.5962], ["Ge", "2i", 0.0674, 0.616, 0.947], ["Se", "2i", 0.231, 0.3289, 0.4197], ["Se", "2i", 0.2391, 0.1417, 0.0957], ["Se", "2i", 0.2438, 0.0181, 0.7482], ["Se", "2i", 0.2605, 0.6643, 0.0712], ["Se", "2i", 0.2735, 0.5305, 0.7441], ["Se", "2i", 0.2945, 0.7849, 0.3965]], "relaxed_in": "r²SCAN", "starting_structure": "a measured one from the Crystallography Open Database"}, "values": {"host_band_gap_eV": 2.6, "stable_charges": [1, -1], "transition_levels": [{"charges": "+1/-1", "above_valence_band_eV": 1.73, "below_conduction_band_eV": 0.87}]}, "ground_state": {"method": "r²SCAN", "program": "our DFT code", "energy_above_hull_meV_per_atom": 0, "magnetic_order": "none"}, "notes_on_the_results": {"notes": ["Charges from +1 to −1 were calculated, in a supercell of 72 atoms whose images lie 11.8 Å apart. There, at one mean-value k-point, away from Γ, VASP relaxed 13 defect structures with PBEsol, and then, with r²SCAN, the best at each charge that the defect held. A relaxation stops, often at its first step in the second functional, once it is predicted to gain under 4 meV more in the first or 8 meV in the second, and that gain is counted. One that runs out of steps may have up to 50 meV left. The size correction (after Kumagai and Oba) uses a static permittivity of 11 to 22 by axis. Of three sites it is on the one that is lowest at a charge of +1, by 0.03 and 0.93 eV in PBEsol. Its other charges were started only there, and on another site its levels may differ. Of the six sites that Se has, only three were calculated.", "As the Fermi level rises through the gap, the defect's charge goes from +1 to −1. (+1/−1) lies 1.73 eV above the valence-band top and 0.87 eV below the conduction-band bottom. It takes more than one electron at once (negative U), and there the charge 0 lies 0.26 eV higher.", "Counting from the valence-band top, the study from r²SCAN's energies, in HSE06's gap of 2.1 eV, has (+1/−1) at 1.32 eV. That puts (+1/−1) 0.75 eV below HSE06's conduction-band bottom.", "At a charge of +1, it has 1 Ge at 2.26 Å and 1 Li at 2.95 Å, where Se had 1 Ge at 2.30 Å and 1 Li at 2.77 Å, and lies 0.3 Å off the site. At a charge of −1, it has 2 Li at 2.34 to 2.47 Å and 1 Ge at 2.76 Å, where Se had 1 Ge at 2.30 Å and 1 Li at 2.77 Å, and lies 0.8 Å off the site."]}, "run_times": {"this_property": ["Our DFT code, r²SCAN DFPT permittivity and Born charges with their ground state (24 atoms, 30 k-points, further k-points of its own for the field's response): 5.7 min on 16 vCPUs (Intel Xeon).", "Our DFT code, RPA@r²SCAN dielectric matrix at one q-point with its ground state (24 atoms, 2 k-points, 2,382 empty bands, 100 eV screening cutoff): 4.1 min on 16 vCPUs (Intel Xeon).", "Our DFT code, DD-RSH-CAM single point (24 atoms, 18 k-points): 3.0 min on 32 vCPUs (Intel Xeon).", "Our DFT code, DD-RSH-CAM's screened stand-in single point with band energies (24 atoms, 18 k-points, bands at 4 k-points): 4.7 min on 32 vCPUs (Intel Xeon).", "Our DFT code, r²SCAN single point (24 atoms, 18 k-points): 18 s on 4 vCPUs (AMD EPYC).", "Our DFT code, HSE06 single point with band energies (24 atoms, 18 k-points, bands at 4 k-points): 3.5 min on 32 vCPUs (AMD EPYC).", "Our DFT code, r²SCAN single point with band energies (24 atoms, 48 k-points, bands at 4 k-points): 17 s on 16 vCPUs (AMD EPYC).", "Our DFT code, r²SCAN DFPT Γ-point phonons, permittivity and Born charges with their ground state (24 atoms, 30 k-points, further k-points of its own for the field's response): 5.2 min on 16 vCPUs (AMD EPYC).", "Our DFT code, r²SCAN DFPT Γ-point phonons with their ground state (24 atoms, 120 k-points): 8.8 min on 16 vCPUs (AMD EPYC).", "pydefect, finite-size charge corrections, 28 runs: 2 to 6 s each on 4 vCPUs (AMD EPYC), summing to 93 s.", "Its runs, timed or not, include those on the perfect crystal, and the semilocal search for the defect's structures."]}}